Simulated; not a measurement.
{"formula": "CsMnPuF6", "space_group": "P312", "property": "refractive index and optical absorption", "method": {"name": "r²SCAN+U by independent particles, moved to HSE06's gap, without excitons, local fields, phonons or spin–orbit coupling", "program": "dft", "known_error": "We have no test on magnets, and in our tests on 54 other crystals with direct gaps over 1.2 eV, it missed the refractive index measured below the gap by 3% on average."}, "notes": ["Spin–orbit coupling, which is left out, splits a partly filled f shell, and may change the gap and this spectrum markedly.", "The onsets share the error of HSE06's gap. We have no test on such magnets, and in our tests on four magnetic dioxides of actinides HSE06 missed the measured gap by 0.3 eV on average.", "The remaining notes are on the crystal's structure and ground state.", "A partly filled 5f shell has several states in r²SCAN, and a calculation can end in one that is up to 0.1 eV per atom above the lowest, with another gap and another ranking of the magnetic orders.", "r²SCAN puts the filled 5f levels of plutonium too high and the empty ones too low, so the real gap may be much wider than r²SCAN's, as it was by 1.5 to 2 eV in our tests of three dioxides.", "With spin–orbit coupling a gap in r²SCAN+U is usually too narrow, so it needn't be nearer the real one than the gap without.", "r²SCAN+U can choose the wrong magnetic order, or give one to a crystal that really has none."], "caution": "Some of these results are doubtful; see the notes after them.", "structure": {"cell": {"a": 6.043, "c": 6.232}, "sites": [["Cs", "1a", 0, 0, 0], ["Mn", "1d", "1/3", "2/3", 0.5], ["Pu", "1f", "2/3", "1/3", 0.5], ["F", "6l", 0.0192, 0.3947, 0.6876]], "relaxed_in": "r²SCAN+U (U = 1.7 eV on Mn)", "starting_structure": "a calculated one from the Alexandria database"}, "values": {"refractive_index_at_long_wavelengths": 1.43, "electronic_permittivity": 2.04, "refractive_index_at_589_nm": 1.44, "refractive_index_at_589_nm_by_polarisation": {"across c": 1.45, "along c": 1.42}, "birefringence_at_long_wavelengths": 0.025, "birefringence_at_589_nm": 0.026, "abbe_number": 74, "onset_of_direct_absorption_at_1_per_μm_eV": 5.74, "onset_above_band_gap_eV": 2.02, "onset_of_direct_absorption_at_10_per_μm_eV": 7.02, "direct_absorption_at_589_nm_per_μm": 0, "efficiency_of_an_ideal_solar_cell_0.5_μm_thick_by_direct_absorption_percent": 0.0}, "ground_state": {"method": "r²SCAN+U", "program": "dft", "energy_above_hull_meV_per_atom": 126, "magnetic_order": "ferrimagnetic"}, "notes_on_the_results": {"notes": ["Every transition is moved up by 2.56 eV, which makes the least direct gap 3.83 eV, as in HSE06. The band gap in HSE06 is 3.72 eV, and without a phonon or the flip of a spin nothing is absorbed between the two.", "The transition across r²SCAN+U's least direct gap, at M, is forbidden or nearly so: its Kane energy 2|p|²/m is under 0.01 eV. No transition at that point up to 3.0 eV higher has a mean Kane energy of 1 eV.", "Direct absorption that is under 1 per μm, but can still matter in a thick piece, begins at the least direct gap of 3.83 eV.", "Some polarisation reaches 1 per μm at 3.95 eV, but from 4.00 to 5.62 eV none does, and only at 6.09 eV do they all. By axis, it is first reached at 5.93 eV across c and 5.64 eV along c. In between, the strongest absorption falls back to 0.00 per μm, at 4.45 eV.", "Up to 11 eV, the mean ε₂, smoothed by 0.1 eV, has peaks of 0.59 at 7.2 eV and 0.80 at 10.5 eV.", "The shift exceeds the gap that it corrects, so the strength of the absorption near the edge is uncertain. Where that absorption is strong, the index is uncertain too, even at long wavelengths. In a magnet one shift for all transitions is crude, and those within an ion's own shell, which colour many such crystals, are missing. Its magnetic order, with its orbitals, has less symmetry than the given structure, and so adds to any difference between polarisations. Domains, or warmth, would average that part out. With Pu, spin–orbit coupling could lower the edge by anything from almost nothing to about 1.2 eV, and no value from this spectrum is corrected for that. If p, d or f levels of Pu form a band edge, spin–orbit coupling mixes them, which can brighten a weak or forbidden transition, though not one that parity forbids, and can shrink the spread between polarisations. r²SCAN+U misplaces the f levels of Pu, so the transitions from or to them are unreliable.", "A weaker band lies below the main absorption, and the onset at 1 per μm may be either's.", "The remaining notes are on the crystal's structure and ground state.", "The ground state's moments on plutonium are the spins alone, without the orbital moments that spin–orbit coupling brings. The real moments on plutonium, and their order, may be quite different, or they may vanish.", "A distortion to a lower symmetry shifts atoms by up to 0.04 Å, which is averaged out in the structure that is given."]}, "run_times": {"this_property": ["HSE06 single point with band energies, 2 runs (9 atoms, 36 k-points, bands at 3 k-points, spin-polarised): 2.5 to 2.7 min each on 16 vCPUs (Intel Xeon).", "PBEsol+U single point, 2 runs (9 atoms, 3×3×3 k-mesh, spin-polarised): 21 to 26 s each on 4 vCPUs (Intel Xeon).", "PBEsol+U search for the lowest filling of the orbitals (9 atoms, 3×3×3 k-mesh, spin-polarised, light settings): 51 s on 4 vCPUs (Intel Xeon).", "r²SCAN+U single point with independent-particle optics, 2 runs (9 atoms, 180 k-points, spin-polarised): 45 s (1 k-point for the optics, 31 empty bands) and 9.3 min (55 empty bands, k·p interpolation between the k-points) on 16 vCPUs (Intel Xeon).", "Together these used 4.2 vCPU-hours."]}}